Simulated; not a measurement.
{"material": "amorphous Si₄₈C₂₂N₂₁B₉ at 2.613 g/cm³", "family": "covalent amorphous films", "design": {"base": "Si", "second": "N", "second_percent": 21, "third": "B", "third_percent": 9, "fourth": "C", "fourth_percent": 22, "packing": 97}, "nominal_atomic_percent": {"B": 9.0, "C": 22.0, "N": 21.0, "Si": 48.0}, "method": "One cell of this glass, which learned potentials quenched from the melt and DFT then relaxed. One cell's values scatter about the glass's. Springs hindered gas molecules from forming while it was hot, and where there is Si they also hinder any O from bonding to C or H. The density is an input. So fast a quench leaves far more dangling bonds than a real film has, and the composition may really crystallise or unmix. VASP then calculated the cells in r²SCAN+rVV10 at one k-point, without spin. A cell counts as relaxed if no force is over 0.15 eV/Å. A learned potential proposes how the ions follow a strain or a field, and directions in which it slides are pinned. That can leave one cell's modulus a fifth too high. The moduli are Voigt's averages, an upper bound. Neighbours are counted within 0.4 Å of the sum of their covalent radii but not across four-membered rings, and their means are over the atoms other than hydrogen. The mean bond length averages each kind of bond's median, and leaves out bonds to hydrogen. The formation energy is from the elements' crystals and molecules, whose runs had their own cutoff and k-meshes, with no correction. The electrons' responses are plain r²SCAN's. The spectrum is of independent electrons on a finer mesh, with the empty bands raised by HSE06's shift. The index is at 633 nm, from ε∞ in a finite field, with that spectrum's dispersion. A defect's absorption can pull a cell's index below √ε∞.", "check_against_measurements": {"summary": "Against measurements on deposited films, at their measured densities, this method's mean error, and its root-mean-square error in a change, were: Young's modulus 15% high and 31% (9 cases, and 4 with no value); index 31% high and 76% (10 cases, and 7 with no value); dielectric constant κ 4% low and 23% (13 cases, and 1 with no value). Over amorphous materials of all sorts, they were 1% high and 2% for 50 bond lengths, and 1% high and 13% for 53 coordination numbers. The index did no better than predicting no change. No formation energy or thermal conductivity was compared.", "properties": {"Young's modulus": {"bar": "missed, with an error in a change of 31%, against a bar of 22% and 143% for predicting no change", "least_change_taken_as_resolved": "37%"}, "dielectric constant κ": {"bar": "missed, with an error in a change of 23%, against a bar of 15% and 40% for predicting no change", "least_change_taken_as_resolved": "27%"}, "mean bond length": {"bar": "missed, with an error in a change of 2.7% among films, against a bar of 2% and 22% for predicting no change", "least_change_taken_as_resolved": "4%"}, "mean coordination number": {"bar": "missed, with an error in a change of 13% (15% among films), against a bar of 10% and 69% for predicting no change", "least_change_taken_as_resolved": "17%"}}, "failed": {"refractive index": "an error in a change of 76%, against a bar of 3.5% and 18% for predicting no change"}}, "atoms_in_the_cell": {"B": 9, "C": 22, "N": 21, "Si": 48}, "density_g_per_cm3": 2.613, "youngs_modulus_gpa": 218.171, "mean_coordination": 3.64, "mean_bond_length_angstrom": 1.907, "formation_energy_ev_per_atom": -0.22, "pressure_gpa": -7.737, "static_dielectric_constant": 13.291, "refractive_index": 3.044, "bulk_modulus_gpa": 116.125, "shear_modulus_gpa": 91.91, "electronic_dielectric_constant": 8.742, "hse06_gap_between_levels_at_gamma_ev": 0.947, "failures": [], "structure_from_the_learned_potential": {"cubic_cell_side_angstrom": 10.839, "positions_angstrom": {"B": [[8.057, 10.208, 7.149], [9.538, 10.089, 9.257], [8.259, 8.931, 10.826], [7.113, 1.704, 6.358], [2.228, 4.728, 6.686], [4.575, 5.147, 7.618], [3.654, 0.762, 4.198], [5.714, 9.558, 10.476], [4.572, 9.793, 7.906]], "C": [[2.871, 4.322, 10.602], [4.585, 6.776, 7.374], [10.647, 10.505, 10.381], [3.357, 2.3, 4.687], [6.862, 2.134, 1.209], [9.551, 6.399, 8.28], [10.642, 2.249, 8.615], [2.651, 1.893, 7.851], [1.321, 5.189, 7.936], [4.954, 8.707, 2.663], [3.242, 8.361, 4.807], [2.851, 6.39, 1.918], [5.611, 2.049, 6.868], [7.721, 4.545, 0.018], [8.53, 2.417, 6.275], [4.564, 1.76, 9.768], [4.838, 6.007, 4.189], [5.581, 4.451, 8.724], [8.95, 4.967, 8.028], [1.303, 3.049, 2.614], [8.07, 10.323, 2.649], [2.803, 0.037, 2.914]], "N": [[1.595, 4.594, 5.374], [8.794, 8.867, 9.508], [9.781, 2.393, 0.564], [7.16, 0.238, 6.392], [9.926, 4.819, 2.124], [6.869, 8.957, 0.353], [4.594, 6.703, 10.351], [7.625, 2.257, 9.15], [8.985, 10.833, 8.108], [0.45, 2.225, 5.473], [9.869, 10.729, 5.145], [9.294, 2.119, 3.284], [1.774, 1.714, 0.115], [2.683, 8.94, 0.399], [5.357, 9.141, 9.118], [4.672, 0.02, 4.932], [7.008, 6.816, 8.925], [4.05, 2.055, 1.799], [3.645, 4.349, 6.866], [7.902, 8.765, 6.973], [4.97, 10.5, 0.569]], "Si": [[4.895, 9.183, 4.452], [1.296, 8.669, 7.701], [2.882, 2.594, 9.811], [2.324, 1.618, 1.83], [7.574, 5.736, 4.949], [0.275, 6.65, 7.303], [3.783, 7.149, 3.322], [7.924, 6.869, 2.732], [4.206, 3.236, 3.138], [10.371, 6.102, 10.077], [8.29, 7.754, 8.329], [1.803, 5.69, 9.749], [8.876, 5.612, 0.947], [9.727, 9.66, 1.167], [0.947, 1.574, 7.129], [8.927, 1.748, 8.063], [0.019, 5.405, 5.328], [3.446, 8.273, 6.785], [5.405, 0.18, 6.549], [1.646, 3.052, 4.5], [9.729, 1.636, 4.982], [3.777, 9.76, 1.613], [0.044, 8.485, 2.939], [8.129, 2.744, 10.769], [7.361, 8.299, 5.348], [1.714, 9.777, 9.913], [5.174, 1.374, 0.653], [10.317, 3.125, 2.144], [1.902, 9.561, 4.114], [5.397, 7.411, 8.974], [0.125, 1.506, 10.387], [6.284, 4.135, 1.176], [3.447, 0.376, 8.763], [5.975, 4.792, 3.442], [3.016, 7.209, 0.256], [6.762, 8.905, 2.101], [10.168, 6.215, 3.23], [0.603, 10.325, 6.033], [5.858, 2.568, 8.654], [5.506, 6.506, 5.749], [7.316, 5.125, 9.085], [8.925, 4.32, 6.257], [4.664, 4.935, 10.384], [3.908, 2.671, 6.496], [10.62, 4.16, 8.656], [9.071, 9.568, 4.096], [8.019, 1.272, 2.412], [2.688, 4.583, 1.785]]}}, "structure_relaxed_by_dft": {"cubic_cell_side_angstrom": 10.839, "positions_angstrom": {"B": [[8.085, 10.207, 7.137], [9.563, 10.078, 9.239], [8.264, 8.914, 10.794], [7.121, 1.705, 6.348], [2.23, 4.754, 6.698], [4.541, 5.12, 7.707], [3.686, 0.776, 4.186], [5.71, 9.561, 10.466], [4.555, 9.763, 7.871]], "C": [[2.865, 4.337, 10.614], [4.522, 6.75, 7.428], [10.646, 10.508, 10.389], [3.4, 2.314, 4.679], [6.859, 2.161, 1.22], [9.549, 6.373, 8.289], [10.66, 2.256, 8.61], [2.665, 1.91, 7.855], [1.327, 5.2, 7.932], [4.956, 8.67, 2.651], [3.261, 8.371, 4.82], [2.797, 6.416, 1.918], [5.629, 2.046, 6.863], [7.714, 4.541, 10.837], [8.531, 2.433, 6.278], [4.552, 1.744, 9.763], [4.729, 5.933, 4.183], [5.575, 4.432, 8.756], [8.923, 4.94, 8.026], [1.336, 3.07, 2.605], [8.101, 10.33, 2.599], [2.816, 0.051, 2.922]], "N": [[1.618, 4.616, 5.369], [8.832, 8.847, 9.492], [9.785, 2.396, 0.564], [7.187, 0.237, 6.379], [9.906, 4.801, 2.118], [6.883, 8.948, 0.322], [4.637, 6.702, 10.403], [7.625, 2.214, 9.16], [9.028, 10.822, 8.088], [0.474, 2.24, 5.464], [9.889, 10.75, 5.135], [9.311, 2.124, 3.287], [1.783, 1.718, 0.119], [2.699, 8.959, 0.387], [5.345, 9.142, 9.12], [4.713, 0.03, 4.897], [7.004, 6.817, 8.908], [4.056, 2.088, 1.798], [3.636, 4.345, 6.902], [7.91, 8.767, 6.962], [5.002, 10.505, 0.593]], "Si": [[4.924, 9.17, 4.452], [1.251, 8.666, 7.695], [2.885, 2.613, 9.819], [2.337, 1.619, 1.826], [7.505, 5.877, 5.09], [0.252, 6.637, 7.285], [3.745, 7.152, 3.327], [7.901, 6.834, 2.679], [4.225, 3.256, 3.153], [10.381, 6.084, 10.062], [8.291, 7.739, 8.31], [1.825, 5.742, 9.733], [8.897, 5.593, 0.902], [9.733, 9.66, 1.16], [0.957, 1.599, 7.132], [8.936, 1.739, 8.064], [0.006, 5.375, 5.333], [3.407, 8.263, 6.802], [5.429, 0.161, 6.545], [1.673, 3.069, 4.499], [9.738, 1.664, 4.986], [3.794, 9.768, 1.624], [0.023, 8.477, 2.972], [8.134, 2.743, 10.766], [7.318, 8.382, 5.335], [1.732, 9.796, 9.91], [5.174, 1.383, 0.654], [10.335, 3.122, 2.143], [1.921, 9.577, 4.131], [5.396, 7.408, 8.985], [0.131, 1.512, 10.386], [6.299, 4.123, 1.164], [3.436, 0.364, 8.745], [6.01, 4.91, 3.387], [3.034, 7.219, 0.258], [6.76, 8.918, 2.075], [10.124, 6.176, 3.243], [0.599, 10.339, 6.034], [5.853, 2.549, 8.664], [5.344, 6.174, 5.821], [7.308, 5.124, 9.076], [8.891, 4.338, 6.246], [4.674, 4.939, 10.415], [3.915, 2.657, 6.508], [10.603, 4.165, 8.65], [9.052, 9.592, 4.096], [8.025, 1.289, 2.415], [2.664, 4.601, 1.775]]}}, "run_times": ["melt and quenches on learned NEPs in LAMMPS, and an anneal on PET-MAD-S 1.6, 6 runs (100 atoms): 4,963 to 5,049 s each on 4 vCPUs (AMD EPYC).", "r²SCAN+rVV10 relaxation in VASP, 6 runs (100 atoms): 303 to 1,634 s each on 16 vCPUs (AMD EPYC, Intel Xeon).", "r²SCAN response to a field in VASP, 4 runs (100 atoms): 1,109 to 2,362 s each on 16 vCPUs (AMD EPYC, Intel Xeon).", "r²SCAN+rVV10 force constants in VASP, 4 runs (100 atoms): 487 to 1,419 s each on 16 vCPUs (AMD EPYC, Intel Xeon).", "r²SCAN+rVV10 elastic constants in VASP, 6 runs (100 atoms): 440 to 1,117 s each on 16 vCPUs (AMD EPYC, Intel Xeon).", "HSE06 levels in VASP, 4 runs (100 atoms): 77 to 151 s each on 16 vCPUs (AMD EPYC, Intel Xeon).", "r²SCAN optical spectrum in VASP, 4 runs (100 atoms): 370 to 678 s each on 16 vCPUs (AMD EPYC, Intel Xeon)."]}